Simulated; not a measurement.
{"formula": "PtO2", "space_group": "P-3m1", "property": "lattice thermal conductivity", "of": {"temperature_K": 300}, "method": {"name": "the phonons' Boltzmann equation with three-phonon, four-phonon and isotope scattering, and wave-like tunnelling between branches, on forces from r²SCAN+rVV10", "program": "Our DFT code, phono3py 4.13 and FourPhonon 1.3, with our own scripts for the force constants", "known_error": "In our test of r²SCAN+rVV10 near 300 K on 14 crystals of layers or chains, and none of molecules, it was typically a factor of 1.4 from the measured value, and mostly too high."}, "notes": ["The conductivity is a mean over directions, for the perfect lattice as it is at 0 K, whether or not that survives to this temperature.", "The force constants were fitted to the forces in 96 randomly displaced supercells, with Born charges found by perturbation theory in our DFT code with r²SCAN.", "Across weak bonds the value is the least sure: in three layered crystals, other random supercells moved it by 11 to 24%, and the ratio of the best direction to the worst by up to 37%.", "The strongest bonds set the cubic forces' share, which says little of a loosely held atom.", "The carriers' medians are weighted by the heat that each mode carries, and that of the free path needn't be the product of the other two. These medians follow whichever modes still carry the heat, so more scattering can raise them.", "The carriers' speed along a direction is only its part that way, and the figures that name no direction are of the mean.", "Branches are counted from the lowest at each wavevector.", "The phonons' mesh has 5,415 wavevectors, and a listed mode's share of the heat is that of all its equivalent wavevectors together. The modes nearest Γ also stand for the longer waves that the mesh misses, so their shares, and those of the lowest frequencies, depend on the mesh.", "The grains' walls are taken to scatter every phonon. The values by axis within one grain include tunnelling.", "Wavevectors q are in the reciprocal axes of the conventional cell.", "The values leave out spin–orbit coupling.", "The remaining notes are on the crystal's structure and ground state.", "A real form can lie above another if it is made at high pressure or temperature. DFT can also misrank two forms, as r²SCAN puts rutile above anatase, and hcp Co above bcc.", "In our tests on compounds of Rh, Ir, Pd, Pt or Au with oxygen or a halogen, the gap in r²SCAN+rVV10 was typically 30 to 50% narrower than HSE06's, which may itself be too wide."], "structure": {"cell": {"a": 3.122, "c": 4.024}, "sites": [["Pt", "1a", 0, 0, 0], ["O", "2d", "1/3", "2/3", 0.2308]], "relaxed_in": "r²SCAN+rVV10", "starting_structure": "a calculated one from the Materials Project"}, "values": {"conductivity_W_per_m_K": 280, "conductivity_by_axis_W_per_m_K": {"a": 420, "b": 420, "c": 6.7}, "isotopically_pure_conductivity_W_per_m_K": 300, "conductivity_in_100_nm_grains_W_per_m_K": 71, "conductivity_by_axis_within_one_100_nm_grain_W_per_m_K": {"a": 100, "b": 100, "c": 2.8}, "frequency_below_which_heat_is_carried_in_100_nm_grains_cm-1": {"50%": 144, "90%": 249}, "percent_of_heat_by_the_lowest_three_branches_in_100_nm_grains": 94, "lattice_thermal_diffusivity_mm2_per_s": 110, "isochoric_heat_capacity_MJ_per_m3_K": 2.54, "heat_carriers": {"median_free_path_nm": 360, "median_speed_km_per_s": 4.0, "median_lifetime_ps": 64, "percent_of_heat_capacity_that_carries_half_the_heat": 6.4}, "heat_carriers_along_the_best_direction": {"median_speed_km_per_s": 3.5, "median_lifetime_ps": 64, "percent_of_heat_capacity_that_carries_half_the_heat": 3.9}, "heat_carriers_along_the_worst_direction": {"median_speed_km_per_s": 0.87, "median_lifetime_ps": 64, "percent_of_heat_capacity_that_carries_half_the_heat": 0.8}, "frequency_below_which_heat_is_carried_cm-1": {"50%": 140, "90%": 212}, "percent_of_heat_by_frequency_cm-1": {"0 to 25": 2, "25 to 50": 8, "50 to 75": 7, "75 to 100": 10, "100 to 125": 15, "125 to 150": 16, "150 to 175": 15, "175 to 200": 14, "200 to 225": 7, "225 to 250": 4, "over 250": 4}, "percent_of_heat_by_branch": {"1": 15, "2": 40, "3": 42, "4": 1, "5": 1, "6": 0, "7 to 9": 1}, "modes_that_carry_the_most_heat": [{"branch": 3, "at": "q = (1/19, 0, 0)", "equivalent_wavevectors": 6, "frequency_cm-1": 40, "speed_km_per_s": 6.2, "lifetime_ps": 380, "percent_of_heat": 1.8}, {"branch": 3, "at": "q = (1/19, 0, 1/15)", "equivalent_wavevectors": 6, "frequency_cm-1": 40, "speed_km_per_s": 6.0, "lifetime_ps": 460, "percent_of_heat": 1.7}, {"branch": 2, "at": "q = (0, 1/19, 1/15)", "equivalent_wavevectors": 6, "frequency_cm-1": 24, "speed_km_per_s": 3.6, "lifetime_ps": 740, "percent_of_heat": 1.0}, {"branch": 2, "at": "q = (1/19, 0, 0)", "equivalent_wavevectors": 6, "frequency_cm-1": 25, "speed_km_per_s": 3.9, "lifetime_ps": 500, "percent_of_heat": 0.9}, {"branch": 3, "at": "q = (1/19, 1/19, 1/15)", "equivalent_wavevectors": 12, "frequency_cm-1": 70, "speed_km_per_s": 6.1, "lifetime_ps": 110, "percent_of_heat": 0.7}, {"branch": 3, "at": "q = (0, 1/19, 1/15)", "equivalent_wavevectors": 6, "frequency_cm-1": 43, "speed_km_per_s": 6.0, "lifetime_ps": 170, "percent_of_heat": 0.6}, {"branch": 3, "at": "q = (1/19, 0, 2/15)", "equivalent_wavevectors": 6, "frequency_cm-1": 42, "speed_km_per_s": 5.3, "lifetime_ps": 210, "percent_of_heat": 0.5}, {"branch": 3, "at": "q = (1/19, 1/19, 0)", "equivalent_wavevectors": 6, "frequency_cm-1": 70, "speed_km_per_s": 6.2, "lifetime_ps": 130, "percent_of_heat": 0.4}], "heat_capacity_weighted_anharmonic_linewidth_percent_of_frequency": 0.17, "cubic_forces_at_classical_thermal_displacements_percent_of_harmonic": 11, "four_phonon_percent_of_heat_carrying_phonons_scattering": 4, "tunnelling_percent_of_conductivity": 0}, "ground_state": {"method": "r²SCAN+rVV10", "program": "our DFT code", "energy_above_hull_meV_per_atom": 69, "magnetic_order": "none"}, "repeats": [{"of": "the phonons' Boltzmann equation", "report": ["Lattice thermal conductivity at 300 K: 285 W/(m K), as a mean over directions. phono3py solved the phonons' Boltzmann equation with three-phonon and isotope scattering, and FourPhonon's rates of four-phonon scattering. The force constants were fitted to the forces of VASP's r²SCAN+rVV10 in 96 randomly displaced supercells, with Born charges found by perturbation theory in our DFT code with r²SCAN. VASP repeated the displaced supercells, on our DFT code's structure, and its restoring forces differ by 0.6%. The whole fit was made again, to its forces alone.", "It is 424 in the plane of a and b, and 6.71 along c. Across weak bonds the value is the least sure: in three layered crystals, other random supercells moved it by 11 to 24%, and the ratio of the best direction to the worst by up to 37%.", "The heat capacity is 2.53 MJ/(m³ K). In displacements as large as classical thermal motion's, the cubic forces are 11% of the harmonic ones. The strongest bonds set that figure, which says little of a loosely held atom. Over all the modes, most of which carry little heat, the phonons' widths are on average 0.2% of their frequencies. Four-phonon collisions make 4% of the scattering of those that carry the heat.", "Half of the heat is carried by phonons below 140 cm⁻¹, and nine tenths below 212, in a spectrum that reaches 647 and whose widest gap runs from 291 to 448. Half is carried by free paths of over 360 nm, in modes that hold 6.5% of the heat capacity. Half is carried by phonons that are faster than 4.0 km/s, and half by those that live longer than 63 ps. These medians follow whichever modes still carry the heat, so more scattering can raise them. Those figures are of the mean over directions. In the worst one, half of the heat is carried by modes that hold 0.85% of the heat capacity, and the carriers' velocities have a median component that way of 0.83 km/s, and their lifetimes a median of 62 ps. In the best, those are 4.0%, 3.5 km/s and 63 ps.", "It would be 8% higher without four-phonon scattering, 7% higher with one isotope of each element, and 27% lower by relaxation times, which treat every collision as resisting the flow. Tunnelling between modes gives under 0.5% of it. Our own correction for the longest sound waves, which phono3py's mesh samples poorly, gives 3% of it. In grains of 100 nm, whose walls scatter every phonon, it is 71.4 W/(m K), or 25% as much.", "Any Born charges are our DFT code's, and the same programs solved the Boltzmann equation for both."], "run_times": {"this_calculation": ["phono3py and FourPhonon, phonon Boltzmann transport with three-phonon scattering and randomly sampled four-phonon processes, after a fit of force constants to given forces (3 atoms, 5,415 three-phonon q-points): 5.5 min on 16 vCPUs (AMD EPYC)."]}}], "notes_on_the_results": {"notes": ["The conductivity would be 9% higher without four-phonon scattering, and 26% lower in the relaxation-time approximation.", "Our own correction for the longest sound waves, which phono3py's mesh samples poorly, gives 3% of the conductivity.", "By the fitted force constants, the lowest optical mode at Γ is 525 cm⁻¹, moving the atoms mostly along c, with 100% of its kinetic energy on O; and the lowest mode of the waves that double the cell, at A, is 42 cm⁻¹, moving the atoms mostly perpendicular to c, with 87% of its kinetic energy on Pt and 13% on O. A mode can be low because its atoms are heavy, so these shares needn't show which atom is held most loosely.", "A separate calculation of its harmonic spectrum, by frozen waves, found no imaginary mode at its own wavevectors.", "The remaining notes are on the crystal's structure and ground state.", "The crystal lies 69 meV per atom above another structure of this formula, a measured one (COD 1530633) in space group Pnnm."]}, "run_times": {"this_property": ["Our DFT code, r²SCAN+rVV10 single point, 66 runs: from 5 s (18 atoms, 24 k-points) to 20 s (30 atoms, 18 k-points) on 4 vCPUs (AMD EPYC), summing to 15 min.", "Our DFT code, r²SCAN+rVV10 single point, 34 runs: from 5 s (27 atoms, 24 k-points) to 16 s (30 atoms, 60 k-points) on 16 vCPUs (AMD EPYC), summing to 4.8 min.", "Our DFT code, r²SCAN DFPT permittivity and Born charges with their ground state (3 atoms, 525 k-points, further k-points of its own for the field's response): 11 s on 4 vCPUs (AMD EPYC).", "phono3py and FourPhonon, phonon Boltzmann transport with three-phonon scattering and randomly sampled four-phonon processes, after a fit of force constants to given forces (3 atoms, 5,415 three-phonon q-points): 4.9 min on 16 vCPUs (AMD EPYC)."]}}